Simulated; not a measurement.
{"formula": "Ca2Pd2Sn", "space_group": "C2/c", "property": "electric field gradients and quadrupole couplings", "method": {"name": "r²SCAN", "program": "our DFT code", "known_error": "In our tests on 74 crystals, 83 quadrupole couplings of various elements lay typically 10% from the measured ones, and within 25% four times in five, though small ones can be far off."}, "notes": ["The gradients are for atoms at rest. Vzz is the tensor's principal value of largest size. A coupling is the size of eQVzz/h, for the isotope's tabulated quadrupole moment Q (Stone, IAEA, INDC(NDS)-0833, 2021).", "Spin–orbit coupling is left out, which can move the gradients at and beside Sn. In our tests it moved some heavy elements' by next to nothing, and Bi's in Bi₂Se₃ by over half.", "The gradient at Pd is what is left of large parts that cancel. In our repeats of gradients over 0.3 × 10²¹ V/m² that passed our other checks, our DFT code's and VASP's sizes differed by over a quarter at 3 of 36 sites of Pd and 12 of 55 of Pt."], "caution": "Some of these results are doubtful; see the notes after them.", "values": {"sites": {"Ca": {"Vzz_1e21_V_per_m2": 2.12, "asymmetry": 0.8, "Vzz_axis": "at 52° to its shortest bond (to Pd)", "isotope": "43Ca", "quadrupole_coupling_size_MHz": 2.09, "highest_NQR_line_MHz": 0.418}, "Pd": {"Vzz_1e21_V_per_m2": 11.7, "asymmetry": 0.48, "isotope": "105Pd", "quadrupole_coupling_size_MHz": 186, "highest_NQR_line_MHz": 53.7}, "Sn": {"Vzz_1e21_V_per_m2": -3.61, "asymmetry": 0.29}}}, "structure": {"cell": {"a": 10.001, "b": 5.687, "c": 8.258, "beta": 103.51}, "sites": [["Ca", "8f", 0.15, 0.1465, 0.1497], ["Pd", "8f", 0.131, 0.3654, 0.4973], ["Sn", "4e", 0, 0.6527, 0.25]], "relaxed_in": "r²SCAN", "starting_structure": "a calculated one, made by putting other elements into a structure from the Materials Project or the Crystallography Open Database and relaxing it with the learned potential PET-OMat"}, "ground_state": {"method": "r²SCAN", "program": "our DFT code", "energy_above_hull_meV_per_atom": 0, "magnetic_order": "none"}, "notes_on_the_results": {"notes": ["At Pd and Sn, a coarser mesh of k-points may change the gradient by up to a quarter, or by 0.04 × 10²¹ V/m² where it is small.", "The remaining notes are on the crystal's structure and ground state.", "Learned potentials relaxed some other structures of this formula and put them higher, and DFT didn't calculate them, so one may still be lower."]}, "run_times": {"this_property": ["Our DFT code, r²SCAN single point with electric field gradients, 2 runs (10 atoms): 18 s (810 k-points) and 32 s (1,600 k-points) on 16 vCPUs (AMD EPYC)."]}}